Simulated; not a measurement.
{"formula": "RhAuZn2", "space_group": "I4/mmm", "property": "Mössbauer parameters", "of": {"nucleus": "197Au"}, "method": {"name": "r²SCAN", "program": "dft", "known_error": "Those of linear gold(I) were 11 to 38% too small, and those of square-planar gold(III) up to 1.9 mm/s off, most of all where the measured one is near zero."}, "notes": ["Spin–orbit coupling is left out, which can move the gradients at and beside Au. In our tests it moved some heavy elements' by next to nothing, and Bi's in Bi₂Se₃ by over half."], "values": {"sites": {"Au": {"isomer_shift_mm_per_s": null, "quadrupole_splitting_mm_per_s": 2.04, "Vzz_1e21_V_per_m2": 19.2, "asymmetry": 0, "Vzz_axis": "along c"}}}, "structure": {"cell": {"a": 4.077, "c": 6.872}, "sites": [["Rh", "2a", 0, 0, 0], ["Au", "2b", 0, 0, 0.5], ["Zn", "4d", 0, 0.5, 0.25]], "relaxed_in": "r²SCAN", "starting_structure": "a calculated one from the Open Quantum Materials Database"}, "ground_state": {"method": "r²SCAN", "program": "dft", "energy_above_hull_meV_per_atom": 33, "magnetic_order": "none"}, "notes_on_the_results": {"notes": ["The parameters are for atoms at rest. Velocities are for the γ ray of 77.3 keV. The splitting has the sign of eQVzz, for the ground level's tabulated quadrupole moment Q of +547 mb (Stone, IAEA, INDC(NDS)-0833, 2021).", "At Au the isomer shift comes out as +1.80 mm/s.", "By Löwdin's projections in the DFT code, Au's d orbitals hold 9.74 electrons, and dxy + dx²−y² − (dxz + dyz)/2 − dz² is −0.02, with z along the axis of Vzz. These counts move charge from anions to cations, so they compare only between sites with like neighbours, and to about 0.03 electron. A positive imbalance makes Vzz more positive, but uneven p orbitals, which aren't counted, often outweigh it.", "The isomer shift is against a source in Pt, from the density at the nucleus by a straight line that is fitted to the measured shifts of 12 sites. It misses those by nearly a fifth of their range, so the shift isn't given as a value.", "The remaining notes are on the crystal's structure and ground state.", "The crystal lies 33 meV per atom above another structure of this formula, one from OQMD in space group P4/mmm."]}, "run_times": {"this_property": ["r²SCAN single point with electric field gradients (4 atoms, 18,000 k-points): 1.9 min on 4 vCPUs (Intel Xeon).", "r²SCAN single point with electric field gradients on a coarser k-mesh as a check (4 atoms, 6,912 k-points): 27 s on 4 vCPUs (Intel Xeon).", "r²SCAN single point (4 atoms, 3,888 k-points): 32 s on 4 vCPUs (Intel Xeon).", "Together these used 11 vCPU-minutes."]}}